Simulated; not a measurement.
{"formula": "SrCuScSeS2", "space_group": "Cmcm", "property": "electronic permittivity and Born charges", "method": {"name": "HSE06 perturbation theory, with the ions held, on the structure from r²SCAN", "program": "dft", "known_error": "In our tests of HSE06 on 19 crystals without moments, the electronic permittivity was typically 2% from the measured one, and at worst 35% too low."}, "notes": ["The indices and the reflectance, at normal incidence, hold well below the gap and above the vibrations, and the polarisability is by Clausius and Mossotti's relation. A single permittivity is a mean over directions, and the single index and the reflectance follow from the mean electronic permittivity. The principal indices are listed lowest first, and the birefringence is their spread.", "Tensors have x along a and y in the plane of a and b, and a Born tensor is that of the atom at its site's listed position, with a row for each direction of the field.", "The structure's stability wasn't tested in HSE06.", "The remaining notes are on the crystal's structure and ground state.", "r²SCAN puts Cu's and Ag's filled d levels too high, so such a compound's gap is typically 0.6 to 1.1 eV too narrow, and can close."], "caution": "Some of these results are doubtful; see the notes after them.", "structure": {"cell": {"a": 3.869, "b": 13.177, "c": 10.028}, "sites": [["Sr", "4c", 0, 0.2385, 0.25], ["Cu", "4c", 0, 0.5299, 0.25], ["Sc", "4a", 0, 0, 0], ["Se", "4c", 0, 0.9184, 0.25], ["S", "8f", 0, 0.3725, 0.562]], "relaxed_in": "r²SCAN", "starting_structure": "a calculated one from the Open Quantum Materials Database"}, "values": {"electronic_permittivity": 6.34, "refractive_index": 2.52, "principal_refractive_indices": [2.346, 2.574, 2.622], "birefringence": 0.276, "reflectance_below_the_gap": 0.186, "electronic_polarisability_Å3_per_formula_unit": 19.5, "electronic_permittivity_tensor": [[6.62, 0, 0], [0, 5.5, 0], [0, 0, 6.88]], "born_charges_e": [{"site": "Sr", "mean": 2.83, "tensor": [[2.56, 0, 0], [0, 3.55, 0], [0, 0, 2.37]]}, {"site": "Cu", "mean": 0.32, "tensor": [[0.38, 0, 0], [0, 0.34, 0], [0, 0, 0.22]]}, {"site": "Sc", "mean": 3.78, "tensor": [[4.55, 0, 0], [0, 2.12, 0.02], [0, 0.05, 4.68]]}, {"site": "Se", "mean": -2.19, "tensor": [[-1.73, 0, 0], [0, -1.8, 0], [0, 0, -3.03]]}, {"site": "S", "mean": -2.37, "tensor": [[-2.88, 0, 0], [0, -2.1, 0.28], [0, 0.43, -2.12]]}]}, "ground_state": {"method": "r²SCAN", "program": "dft", "energy_above_hull_meV_per_atom": 24, "magnetic_order": "none"}, "notes_on_the_results": {"notes": ["Those differ slightly, which adds to the error of any difference between the runs, and can by itself fail a check.", "The field's k-mesh was a little too coarse. So HSE06's response is corrected by two thirds of the change that r²SCAN shows from that mesh to a converged one, since HSE06's electronic permittivity changed by about that share in our tests. Uncorrected, the mean electronic permittivity is 6.25.", "Where the gap without exact exchange is narrow or closed, as it is here, HSE06's electronic permittivity can be far off."]}, "run_times": {"this_property": ["HSE06 single point (12 atoms, 48 k-points): 20 s on 16 vCPUs (AMD EPYC).", "HSE06 DFPT permittivity and Born charges with their ground state (12 atoms, 48 k-points): 18 min on 32 vCPUs (AMD EPYC).", "r²SCAN DFPT permittivity and Born charges with their ground state (12 atoms, 48 k-points): 2.0 min on 16 vCPUs (AMD EPYC).", "r²SCAN DFPT permittivity and Born charges with their ground state (12 atoms, 96 k-points, further k-points of its own for the field's response): 45 s on 16 vCPUs (AMD EPYC).", "Together these used 11 vCPU-hours."]}}